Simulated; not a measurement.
{"defect": "F in place of O", "place": "1.1 Å from the electrode's outer plane at interface 1", "stack": "orthorhombic Hf₀.₅Zr₀.₅O₂ between TiN(111) electrodes", "series": ["F in place of O, in a stack of orthorhombic Hf₀.₅Zr₀.₅O₂ between TiN(111) electrodes, by its depth", "Impurities in place of O at interface 1, in a stack of orthorhombic Hf₀.₅Zr₀.₅O₂ between TiN(111) electrodes, by the element", "F in place of O at the interface, for orthorhombic Hf₀.₅Zr₀.₅O₂ between electrodes, by the electrode"], "model": "The clean cell has 356 atoms and an area of 160 Å², with sides of 15.2 and 10.5 Å. It repeats the electrode and the oxide with no vacuum, so it's a shorted capacitor with two interfaces, whose outer planes of metal are 17.9 Å apart. The electrode is 7 atomic planes of rock-salt TiN(111), ending in Ti. It's strained by +1.6% and +1.3% in the plane, to fit the oxide, which has r²SCAN's lattice. The oxide has its exact formula, with no further oxygen for the electrode. Its interior is polarised across the layers, from interface 2 towards interface 1, and its planes of Hf and Zr alternate. From interface 1 to 2, its planes of 12 cations have 12, 24, 24, 24, 24, 24 and 12 O atoms before, between and after them. The learned potential PET-MAD annealed its faces from 2200 K, with springs that kept the electrode whole and the layers from mixing. r²SCAN took the lowest of 3 such stacks, tried 28 local disturbances on it (none of the last round lowered it by over 0.06 eV), and relaxed its atoms and period. It is one model, and a real interface has many structures.", "method": "Plane-wave PAW DFT, with waves that fade out about a cutoff of 510 eV and end at 561, a shifted 2×2×1 k-mesh and 0.2 eV of Gaussian smearing, extrapolated to none. The meta-GGA r²SCAN relaxed all the atoms. The screened hybrid HSE06, the meta-GGA LAK and the GGA PBEsol are single points on its structures. Each functional's last run had a search for lower electronic states, and a free spin unless a note says otherwise. A hybrid gives the oxide the widest gap of these, and is the least suited to the metal. The learned potential PET-MAD relaxed 15 starts at this site. r²SCAN relaxed 3 of the resulting forms. Before r²SCAN's lowest form was chosen, another learned potential relaxed 64 distortions of the best so far, and r²SCAN relaxed 3 of the new forms that it gave. The lattice is the clean stack's. Every formation energy includes r²SCAN's step to a 4×4×1 mesh, which is +0.02 eV. The oxide's band edges are its bulk's in the same functional, lined up by the potential at its inner atoms. The cell is neutral, so any charge on the defect comes from the electrodes, whose Fermi level sets it. Every value is for this cell's 6.3 × 10¹³ defects per cm², with no correction to a lone defect. Inside the oxide that density favours smaller charges, lowers a positive defect's levels and raises a negative one's. No value has vibrations or temperature.", "known_errors": "Against 10 measured barriers for electrons, in stacks with stoichiometric interfaces, HSE06 was 1.34 eV off on average (42% of their size), mostly too low. That failed our check, as it did no better between like cases than predicting no change. Against 8 measured barriers for electrons, in stacks with oxidised interfaces, HSE06 was 0.80 eV off on average (25% of their size), mostly too low. That failed our check, as it did no better between like cases than predicting no change. A defect's shift of the barrier had the measured sign in 9 of 9 cases in HSE06, as a median over sites, though 7 of those medians were under 0.1 eV. No formation energy or size of a shift was checked. Where this model's barriers differ from a real gate's, a defect inside the oxide can take another charge there, and its energy differs by about its charge times that. In r²SCAN, doubling the cell's area (at one k-point) lowered the formation energies of charged defects inside the oxide by 0.07 to 0.21 eV in HfO₂ (four cases, averaging 3.5% of their mean size) and by 0.4 to 0.5 eV in SiO₂ (three, 23%). It moved two in amorphous Al₂O₃ by −0.1 and +0.7 eV, the second of which had rebuilt the small cell's glass, and two at an interface by up to 0.06 eV. A harder search, from other random starts, agreed within 0.02 eV in 22 of 23 sampled cases, and lowered one O vacancy in a glass by 1.4 eV (23%). Both used only PET-MAD. Further starts from another learned potential lowered 5 of 50 cases by over 0.1 eV, by a median of 0.4 eV (19%) and up to 4.8, and the method says whether this case had those. No search annealed, so a lower form can still be missed, above all in a glass.", "notes": ["In r²SCAN N109 has left its site, 1.2 Å inside the electrode from interface 1, for a place 3.0 Å away and 1.3 Å from the electrode's outer plane at interface 1. So the values are of the defect together with that rearrangement.", "In HSE06, LAK, r²SCAN and PBEsol the oxide's inner atoms hold a little charge at the Fermi level, in the tails of the electrode's states or in states of their own.", "With a free spin HSE06 makes a false magnet of this electrode (0.10 μB on its average atom), so its values here have no spin.", "In LAK the spins of far atoms differ from the clean stack's, which adds noise to that energy."], "conventions": "A formation energy exchanges atoms with F₂ molecules and O₂ molecules. Edges and peaks count from the Fermi level, and the near atoms' places from the defect, with z rising through the oxide from interface 1 to 2. The barrier runs from the Fermi level to the oxide's conduction edge. The bands' shift fades towards a far electrode because the two are shorted. The barrier's shift follows that of the bands back to the nearer interface, and a positive one raises the electrode's effective work function. A peak is one in the density of Kohn–Sham states on the oxide's atoms near the defect, between −5 and +2.8 eV, and isn't a charge transition level. An orbital of both spins that lay wholly on those atoms would count as two states.", "the_site_in_the_clean_stack_in_r²SCAN": [{"atom": "O142", "bonds_angstrom": ["Zr 2.02", "Ti 2.06", "Ti 2.11", "Ti 2.12"], "bader_charge": -1.37}], "formation_energy_eV": {"HSE06": 0.73, "LAK": 0.52, "r²SCAN": 0.71, "PBEsol": 0.84}, "electron_barrier_of_the_clean_interface_eV": {"HSE06": 0.73, "LAK": 0.5, "r²SCAN": 0.49, "PBEsol": 0.39}, "shift_of_that_barrier_eV": {"HSE06": 0.0, "LAK": 0.0, "r²SCAN": 0.0, "PBEsol": 0.0}, "agreement_of_the_functionals": {"formation_energy": "the same sign in all, with a spread of 0.32 eV, or 46% of its mean size", "shift_of_the_barrier": "within 0.02 eV of zero in all, with a spread of 0.00 eV"}, "relaxed_structure": {"r²SCAN": {"bonds_angstrom": {"F357": {"Zr158": 2.15, "Ti129": 2.18, "Ti133": 2.21, "Ti130": 2.22}}, "new_bonds_between_host_atoms_angstrom": {"N109–Ti125": 2.16, "N109–Zr153": 2.17, "N109–Zr154": 2.28}, "broken_bonds_angstrom": {"Ti87–N109": 3.72, "Ti88–N109": 4.88, "Ti91–N109": 4.81, "N109–Ti130": 3.87}, "largest_move_of_a_host_atom_angstrom": {"within 5 Å": 3.04, "beyond": 0.12}, "near_atoms_angstrom": {"F357": [0.0, 0.0, 0.0], "Zr158": [0.98, 0.89, 1.7], "Ti129": [-1.6, -0.92, -1.17], "Ti133": [1.58, -1.01, -1.16], "Ti130": [0.08, 1.9, -1.16], "O172": [-0.48, -0.38, 2.51], "O146": [2.7, -0.03, 0.3], "N113": [1.48, 0.84, -2.22], "N112": [0.0, -1.71, -2.27], "O141": [-1.38, 2.58, -0.03], "N109": [-2.94, -0.06, 0.26], "O143": [-1.38, -2.62, 0.0], "O145": [1.53, 2.53, 0.32], "O147": [1.51, -2.68, 0.26], "Zr153": [-2.42, -1.73, 1.53], "O167": [-0.52, 2.2, 2.54], "Ti91": [0.05, -0.07, -3.51]}}}, "other_minima_without_the_electronic_search": {"r²SCAN": [{"eV_higher": 0.42, "bonded_to": "three Ti and one Zr"}, {"eV_higher": 0.51, "bonded_to": "three Ti and two Zr"}, {"eV_higher": 0.8, "bonded_to": "two Ti and two Zr"}, {"eV_higher": 0.84, "bonded_to": "two Ti and one Zr"}, {"eV_higher": 0.91, "bonded_to": "two Zr and one Ti"}]}, "electrons": {"HSE06": {"oxide_edges_nearest_the_defect_in_the_clean_stack_eV": {"valence": -4.83, "conduction": 0.73}, "those_edges_as_the_layer_of_defects_shifts_them_eV": {"valence": -4.83, "conduction": 0.74}, "peaks_that_it_adds_in_that_gap": [{"eV": 0.66, "state": "empty", "states_on_the_near_atoms": 0.5, "mostly_on": ["Zr158", "F357"]}], "bader_electrons_gained_by_the_electrode": 1.2, "bader_charges": {"F357": -0.86, "Zr158": 2.65, "Ti129": 1.51, "Ti133": 1.8, "Ti130": 1.51}, "their_changes_from_the_clean_stack": {"Zr158": -0.01, "Ti129": -0.05, "Ti133": -0.03, "Ti130": -0.37}, "shift_of_the_oxide's_bands_eV_by_distance_from_that_interface": {"4 Å": 0.01, "7 Å": 0.0, "9 Å": 0.01, "12 Å": 0.01, "14 Å": 0.01}}, "LAK": {"oxide_edges_nearest_the_defect_in_the_clean_stack_eV": {"valence": -4.08, "conduction": 0.5}, "those_edges_as_the_layer_of_defects_shifts_them_eV": {"valence": -4.08, "conduction": 0.5}, "peaks_that_it_adds_in_that_gap": [{"eV": 0.42, "state": "empty", "states_on_the_near_atoms": 0.6, "mostly_on": ["Zr158", "F357"]}], "bader_electrons_gained_by_the_electrode": 1.17, "bader_charges": {"F357": -0.85, "Zr158": 2.63, "Ti129": 1.51, "Ti133": 1.82, "Ti130": 1.51}, "their_changes_from_the_clean_stack": {"Zr158": -0.02, "Ti129": -0.06, "Ti133": -0.02, "Ti130": -0.39}, "spin_on_the_near_atoms_muB": 0.01, "shift_of_the_oxide's_bands_eV_by_distance_from_that_interface": {"4 Å": 0.01, "7 Å": 0.0, "9 Å": 0.0, "12 Å": 0.01, "14 Å": 0.01}}, "r²SCAN": {"oxide_edges_nearest_the_defect_in_the_clean_stack_eV": {"valence": -3.97, "conduction": 0.49}, "those_edges_as_the_layer_of_defects_shifts_them_eV": {"valence": -3.96, "conduction": 0.49}, "peaks_that_it_adds_in_that_gap": [{"eV": 0.42, "state": "empty", "states_on_the_near_atoms": 0.4, "mostly_on": ["Zr158", "F357"]}], "bader_electrons_gained_by_the_electrode": 1.18, "bader_charges": {"F357": -0.84, "Zr158": 2.59, "Ti129": 1.47, "Ti133": 1.76, "Ti130": 1.48}, "their_changes_from_the_clean_stack": {"Zr158": -0.02, "Ti129": -0.07, "Ti133": -0.02, "Ti130": -0.35}, "spin_on_the_near_atoms_muB": 0.0, "shift_of_the_oxide's_bands_eV_by_distance_from_that_interface": {"4 Å": 0.01, "7 Å": 0.0, "9 Å": 0.01, "12 Å": 0.01, "14 Å": 0.01}}, "PBEsol": {"oxide_edges_nearest_the_defect_in_the_clean_stack_eV": {"valence": -3.49, "conduction": 0.39}, "those_edges_as_the_layer_of_defects_shifts_them_eV": {"valence": -3.48, "conduction": 0.4}, "peaks_that_it_adds_in_that_gap": "none found", "bader_electrons_gained_by_the_electrode": 1.1, "bader_charges": {"F357": -0.82, "Zr158": 2.48, "Ti129": 1.39, "Ti133": 1.67, "Ti130": 1.43}, "their_changes_from_the_clean_stack": {"Zr158": -0.02, "Ti129": -0.08, "Ti133": -0.02, "Ti130": -0.32}, "spin_on_the_near_atoms_muB": 0.0, "shift_of_the_oxide's_bands_eV_by_distance_from_that_interface": {"4 Å": 0.01, "7 Å": 0.01, "9 Å": 0.01, "12 Å": 0.01, "14 Å": 0.01}}}, "run_times": ["search of the defect's forms with the learned potential PET-MAD (356 atoms): 376 s on 16 vCPUs (AMD EPYC).", "relaxation with r²SCAN (356 atoms): 15 s on one H200.", "single point with r²SCAN, 2 runs (356 atoms): 3,207 to 3,447 s each on 32 vCPUs (AMD EPYC, Intel Xeon).", "relaxation with r²SCAN, 6 runs (356 atoms): 1,268 to 2,717 s each on 32 vCPUs (AMD EPYC, Intel Xeon).", "relaxations with a learned potential, and not DFT (356 atoms): 16 s on one shared H100.", "single point with r²SCAN, 2 runs (356 atoms): 141 to 243 s each on one H200.", "single point with HSE06, 3 runs (356 atoms): 126 to 2,699 s each on one H200.", "single point with LAK, 2 runs (356 atoms): 3,224 to 6,548 s each on 32 vCPUs (AMD EPYC).", "single point with PBEsol, 2 runs (356 atoms): 561 to 866 s each on 32 vCPUs (AMD EPYC)."]}